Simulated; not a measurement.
{"formula": "SrNpO2(SeO3)2", "space_group": "P-1", "property": "effective masses", "method": {"name": "r²SCAN without spin–orbit coupling or phonons, as the bare bands' conductivity masses, averaged over each edge's carriers at 300 K", "program": "The DFT code and BoltzTraP2 26.3.1"}, "notes": ["A carrier's mass is the harmonic mean over directions.", "The distance to the next band is the least at one k-point, among the states within 0.1 eV of the edge.", "The moments are held in their order, which a real crystal may have lost at 300 K. Another order, even of nearly the same energy, can halve or double a heavy mass.", "Values are capped at 50 mₑ. A heavier mass is only rough, and the interpolation's noise can make it far too light.", "In reality an actinide's 5f bands are much changed by spin–orbit coupling and by correlation, which are left out, so the figures for any edge that is made of them are only a rough guide.", "Coordinates of k are in the reciprocal axes of the conventional cell.", "The remaining notes are on the crystal's structure and ground state.", "A partly filled 5f shell has several states in r²SCAN, and a calculation can end in one that is up to 0.1 eV per atom above the lowest, with another gap and another ranking of the magnetic orders.", "The ground state's moments on neptunium are the spins alone, without the orbital moments that spin–orbit coupling brings. The real moments on neptunium, and their order, may be quite different, or they may vanish.", "r²SCAN puts the filled 5f levels of neptunium too high and the empty ones too low, so the real gap may be much wider than r²SCAN's, as it was by 1.5 to 2 eV in our tests of three dioxides.", "With spin–orbit coupling a gap in r²SCAN is usually too narrow, so it needn't be nearer the real one than the gap without.", "r²SCAN can choose the wrong magnetic order, or give one to a crystal that really has none."], "caution": "Some of these results are doubtful; see the notes after them.", "structure": {"cell": {"a": 5.7, "b": 6.807, "c": 11.271, "alpha": 104.16, "beta": 93.84, "gamma": 109.89}, "sites": [["Sr", "2i", 0.1646, 0.2516, 0.4378], ["Np", "2i", 0.3315, 0.7309, 0.8361], ["Se", "2i", 0.196, 0.1861, 0.8767], ["Se", "2i", 0.2308, 0.6964, 0.3411], ["O", "2i", 0.0577, 0.5172, 0.6574], ["O", "2i", 0.0651, 0.656, 0.9094], ["O", "2i", 0.1774, 0.8968, 0.4409], ["O", "2i", 0.1847, 0.9795, 0.7526], ["O", "2i", 0.3821, 0.4125, 0.8416], ["O", "2i", 0.4041, 0.1963, 0.2422], ["O", "2i", 0.4223, 0.6277, 0.4275], ["O", "2i", 0.4033, 0.1351, 0.9717]], "relaxed_in": "r²SCAN", "starting_structure": "a guess, made by putting other elements into another crystal's structure, and relaxing or resizing it with learned potentials"}, "values": {"electron_mass_mₑ": 23, "electron_masses_by_direction_mₑ": {"along b": 7.7, "at 14° from [111]": "over 50", "at 29° from [10−1]": "over 50"}, "electron_density_of_states_mass_mₑ": 17, "effective_density_of_conduction_states_at_300_K_per_cm3": 1.8e+21, "conduction_bottom_at": "zone-boundary point k = (0.5, 0, −0.5)", "distance_to_the_next_conduction_band_of_its_spin_eV": 0.05, "hole_mass_mₑ": "over 50", "hole_masses_by_direction_mₑ": {"along b": "over 50", "at 8° from the normal to the bc plane": "over 50", "at 2° from the normal to the ab plane": "over 50"}, "hole_density_of_states_mass_mₑ": 31, "effective_density_of_valence_states_at_300_K_per_cm3": 4.3e+21, "valence_top_at": "zone-boundary point k = (0, 0.5, −0.5)", "distance_to_the_next_valence_band_of_its_spin_eV": 0.44}, "ground_state": {"method": "r²SCAN", "program": "dft", "energy_above_hull_meV_per_atom": 0, "magnetic_order": "antiferromagnetic", "kind_of_order_is_decided_in_this_method": false}, "notes_on_the_results": {"notes": ["Electrons, whose edge lies at the zone-boundary point k = (0.5, 0, −0.5): 7.68 mₑ along b, 1800 at 14° from [111] and 5700 at 29° from [10−1], with a harmonic mean of 22.9. Their density-of-states mass, with all bands and valleys, is 17.0 mₑ. At the edge's own wavevector, the next band of its spin lies 0.26 eV higher. Among the states within 0.1 eV of the edge, that vertical distance falls to about 0.05 eV.", "The valence band comes within 0.02 eV of its top at the zone-boundary point k = (0.5, 0, −0.5) too.", "Holes, whose edge lies at the zone-boundary point k = (0, 0.5, −0.5): 600 mₑ along b, 21000 at 8° from the normal to the bc plane and 49000 at 2° from the normal to the ab plane, with a harmonic mean of 1700. Their band comes within 0.02 eV of that edge at the zone-boundary point k = (0.5, 0, −0.5), where the gap counts as direct. Their density-of-states mass, with all bands and valleys, is 31.0 mₑ. At the edge's own wavevector, the next band of its spin lies 0.47 eV lower. Among the states within 0.1 eV of the edge, that vertical distance falls to about 0.44 eV.", "HSE06 puts a band edge in another valley, so the masses may differ from these.", "The gap of these bands, 1.31 eV, is well under HSE06's, 3.16, so their edges may be other states than the real ones, or have other shapes.", "The remaining notes are on the crystal's structure and ground state.", "The magnetic order is undecided, since the lowest states are too close to rank with confidence.", "The gap depends on the order: in r²SCAN and on the same k-points, another state, with a net moment of 1.0 μB per formula unit, has a gap that is 0.12 eV narrower."], "on_the_method": {"known_error": "We have no test on magnets or on bands as narrow as its electrons' and holes', whose masses depend strongly on the functional, and whose real carriers often hop as small polarons."}}, "run_times": {"this_property": ["r²SCAN single point with band energies, 4 runs (24 atoms, 120 k-points, spin-polarised): from 1.8 min (bands at 82 k-points) to 9.3 min (bands at 320 k-points) on 16 vCPUs, summing to 20 min.", "BoltzTraP2, band interpolation and Boltzmann transport (24 atoms, 12 bands, 82 irreducible k-points): 7 s on 4 vCPUs (Intel Xeon).", "Together these used 5.3 vCPU-hours."]}}